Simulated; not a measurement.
{"formula": "PdPt2Au", "space_group": "R-3m", "property": "magnetic moments under pressure", "method": {"name": "r²SCAN, from cells of slightly less and more volume with the shape and atoms relaxed, at 0 K", "program": "dft", "known_error": "In our tests of r²SCAN on three strongly magnetic metals, the net moment's fall with pressure was within 12% of the measured one in two of them, but three times too small in YFe₂, and in 29 crystals whose d ln m/d ln V was 1 or more, another meta-GGA found no magnetic order in half, and typically differed by a factor of two in the rest."}, "notes": ["The values leave out spin–orbit coupling."], "caution": "The crystal's structure or ground state is in some doubt; see the notes after the results.", "structure": {"cell": {"a": 2.792, "c": 27.94}, "sites": [["Pd", "3a", 0, 0, 0], ["Pt", "6c", 0, 0, 0.2523], ["Au", "3b", 0, 0, 0.5]], "relaxed_in": "r²SCAN", "starting_structure": "a calculated one from the Alexandria database"}, "values": {"log_moment_slope_with_log_volume": 1.91, "hydrostatic_bulk_modulus_GPa": 215}, "ground_state": {"method": "r²SCAN", "program": "dft", "energy_above_hull_meV_per_atom": 59, "magnetic_order": "ferromagnetic", "kind_of_order_is_decided_in_this_method": false}, "notes_on_the_results": {"notes": ["With 2% less and more volume (steps of 0.02 in ln V), and the shape and atoms relaxed, in the same magnetic order, the pressure changes by +4.55 and −4.07 GPa, which is a bulk modulus of 215 GPa. Each 1% of volume changes a by 0.30% and c by 0.40%.", "The integral of the spin density's size, which is 0.22 μB per atom, changes by −4.21% when squeezed and by +3.42% when stretched, so d ln m/d ln V is 1.91. The net moment changes by −0.031 and +0.025 μB per formula unit.", "The remaining notes are on the crystal's structure and ground state.", "The magnetic order is undecided, since the lowest states are too close to rank with confidence. DFT often gives a metal weak moments that the real one lacks, so this one's may not be real.", "Spin–orbit coupling takes the ground state's largest spin moment from 0.41 to 0.21 μB."]}, "run_times": {"this_property": ["r²SCAN relaxation in a fixed cell, 5 runs (4 atoms, 3,456 k-points, spin-polarised): from 9 s to 29 s (both of those: 1 step) on 16 vCPUs, summing to 1.7 min."]}}